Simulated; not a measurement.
{"formula": "Na2Ti2As2O", "space_group": "I4/mmm", "property": "band gap", "method": {"name": "HSE06, without phonons or spin–orbit coupling", "program": "dft", "known_error": "In our tests on seven magnetic oxides of Ti or V, HSE06's gap was 0.9 to 2.2 eV wider than the measured one."}, "notes": ["Whether the gap is direct is judged in the zone of the magnetic cell, which is 4 times as large as the crystal's primitive cell and folds its bands.", "HSE06 can hold up moments and open a false gap in a compound that is really a metal, as many with one d electron or a mixed valence are.", "The remaining notes are on the crystal's structure and ground state.", "r²SCAN can choose the wrong magnetic order, or give one to a crystal that really has none."], "caution": "The crystal's structure or ground state is in some doubt; see the notes after the results.", "structure": {"cell": {"a": 4.065, "c": 15.22}, "sites": [["Na", "4e", 0, 0, 0.1811], ["Ti", "4c", 0, 0.5, 0], ["As", "4e", 0, 0, 0.3818], ["O", "2a", 0, 0, 0]], "relaxed_in": "r²SCAN", "starting_structure": "a calculated one from the Materials Project"}, "values": {"band_gap_eV": 0.29, "gap_type": "indirect", "least_direct_gap_eV": 0.49, "sizes_of_the_largest_moments_within_atomic_spheres_μB": {"Ti": 0.55}}, "ground_state": {"method": "r²SCAN", "program": "dft", "energy_above_hull_meV_per_atom": 0, "band_gap_eV": 0.18, "magnetic_order": "antiferromagnetic"}, "notes_on_the_results": {"notes": ["The remaining notes are on the crystal's structure and ground state.", "In its magnetic order, a distortion shifts atoms by up to 0.03 Å, which is averaged out in the structure that is given."]}, "run_times": {"this_property": ["HSE06 single point with band energies, 2 runs (28 atoms, 18 k-points, spin-polarised): 74 s (bands at 7 k-points) and 1.7 min (bands at 11 k-points) on 32 vCPUs (AMD EPYC).", "PBEsol+U single point, 2 runs (28 atoms, 9 k-points, spin-polarised): 11 to 14 s each on 4 vCPUs (Intel Xeon 6975P-C).", "PBEsol+U search for the lowest filling of the orbitals (28 atoms, 9 k-points, spin-polarised, light settings): 14 min on 4 vCPUs (Intel Xeon 6975P-C).", "HSE06 single point with band energies (28 atoms, 18 k-points, bands at 11 k-points, spin-polarised): 20 min on 32 vCPUs (AMD EPYC).", "Together these used 13 vCPU-hours."]}}